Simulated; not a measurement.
{"formula": "C13H11ClO3S", "space_group": "P-1", "property": "effective masses", "method": {"name": "r²SCAN+rVV10 without spin–orbit coupling or phonons, as the bare bands' conductivity masses, averaged over each edge's carriers at 300 K", "program": "The DFT code and BoltzTraP2 26.3.1"}, "notes": ["A carrier's mass is the harmonic mean over directions.", "The distance to the next band is the least at one k-point, among the states within 0.1 eV of the edge.", "A density-of-states mass gives the effective density of states at 300 K, and can lie under the conductivity mass where a band isn't parabolic.", "Values are capped at 50 mₑ. A heavier mass is only rough, and the interpolation's noise can make it far too light.", "Coordinates of k are in the reciprocal axes of the conventional cell.", "The remaining notes are on the crystal's structure and ground state.", "In a crystal of molecules, the gap in r²SCAN+rVV10 was typically 35 to 45% narrower than by G₀W₀ in our tests."], "caution": "Some of these results are doubtful; see the notes after them.", "structure": {"cell": {"a": 7.328, "b": 8.495, "c": 9.811, "alpha": 93.37, "beta": 97.45, "gamma": 95.63}, "sites": [["C", "2i", 0.0284, 0.2737, 0.0249], ["C", "2i", 0.0195, 0.6252, 0.7475], ["C", "2i", 0.0912, 0.3081, 0.1653], ["C", "2i", 0.15, 0.2018, 0.9323], ["C", "2i", 0.149, 0.6919, 0.027], ["C", "2i", 0.1961, 0.5931, 0.8024], ["C", "2i", 0.1905, 0.8925, 0.4003], ["C", "2i", 0.2122, 0.0393, 0.4739], ["C", "2i", 0.2622, 0.6262, 0.9417], ["C", "2i", 0.2687, 0.7644, 0.4566], ["C", "2i", 0.3108, 0.0593, 0.6053], ["C", "2i", 0.3667, 0.7846, 0.5883], ["C", "2i", 0.3867, 0.9313, 0.663], ["H", "2i", 0.0304, 0.4032, 0.3608], ["H", "2i", 0.1242, 0.072, 0.9238], ["H", "2i", 0.1142, 0.8789, 0.2976], ["H", "2i", 0.1247, 0.2417, 0.8285], ["H", "2i", 0.153, 0.1398, 0.4296], ["H", "2i", 0.2299, 0.2851, 0.2064], ["H", "2i", 0.2, 0.7145, 0.1359], ["H", "2i", 0.2585, 0.6501, 0.3995], ["H", "2i", 0.2961, 0.2323, 0.9712], ["H", "2i", 0.3326, 0.1735, 0.6628], ["H", "2i", 0.3987, 0.5992, 0.9836], ["O", "2i", 0.2241, 0.4319, 0.5742], ["O", "2i", 0.4587, 0.6632, 0.6457], ["O", "2i", 0.4763, 0.4305, 0.7692], ["S", "2i", 0.3377, 0.511, 0.6934], ["Cl", "2i", 0.4882, 0.043, 0.1738]], "relaxed_in": "r²SCAN+rVV10", "starting_structure": "a measured one from the Crystallography Open Database"}, "values": {"electron_mass_mₑ": 10, "electron_masses_by_direction_mₑ": {"at 15° from [11−1]": 5.7, "at 22° from [111]": 15, "at 14° from [1−10]": 20}, "electron_density_of_states_mass_mₑ": 8.2, "effective_density_of_conduction_states_at_300_K_per_cm3": 5.9e+20, "conduction_bottom_at": "zone-boundary point k = (0.5, 0, 0)", "distance_to_the_next_conduction_band_eV": 0.05, "hole_mass_mₑ": 4.8, "hole_masses_by_direction_mₑ": {"at 2° from a": 1.7, "at 12° from c": 28, "at 11° from the normal to the ac plane": "over 50"}, "hole_density_of_states_mass_mₑ": 7.3, "effective_density_of_valence_states_at_300_K_per_cm3": 5e+20, "valence_top_at": "zone-boundary point k = (−0.5, 0.5, 0.5)", "distance_to_the_next_valence_band_eV": 0.15}, "ground_state": {"method": "r²SCAN+rVV10", "program": "dft", "energy_above_hull_meV_per_atom": 241, "magnetic_order": "none"}, "notes_on_the_results": {"notes": ["Holes, whose edge lies at the zone-boundary point k = (−0.5, 0.5, 0.5): 1.72 mₑ at 2° from a, 27.7 at 12° from c and 140 at 11° from the normal to the ac plane, with a harmonic mean of 4.80. Their density-of-states mass, with all bands and valleys, is 7.33 mₑ. At the edge's own wavevector, the next band lies 0.34 eV lower. Among the states within 0.1 eV of the edge, that vertical distance falls to about 0.15 eV.", "HSE06 puts the valence top at zone-boundary point k = (0.5, 0, −0.5), so the holes' masses may differ from these.", "The remaining notes are on the crystal's structure and ground state.", "Its volume ends 8% smaller than in the measured structure from which it began. The calculation leaves out thermal and zero-point expansion."], "on_the_method": {"known_error": "We have no test on crystals of molecules or on bands as narrow as its electrons' and holes', whose masses depend strongly on the functional, and whose real carriers often hop as small polarons."}}, "run_times": {"this_property": ["r²SCAN+rVV10 single point with band energies, 6 runs (58 atoms, 20 k-points): from 6 s (bands at 2 k-points) to 52 s (bands at 293 k-points) on 16 vCPUs (AMD EPYC), summing to 2.7 min.", "BoltzTraP2, band interpolation and Boltzmann transport (58 atoms, 6 bands, 306 irreducible k-points): 4 s on 4 vCPUs (AMD EPYC).", "Together these used 44 vCPU-minutes."]}}